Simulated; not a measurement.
{"formula": "GaSn5", "space_group": "Cmmm", "property": "Mössbauer parameters", "of": {"nucleus": "119Sn"}, "method": {"name": "r²SCAN", "program": "dft", "known_error": "In our tests its isomer shifts missed 27 measured ones by 0.12 mm/s on average, and its splittings were typically a quarter off, and too large for tin(II)."}, "notes": ["The parameters are for atoms at rest. Velocities are for the γ ray of 23.87 keV. The splitting has the sign of eQVzz, for the excited level's tabulated quadrupole moment Q of −132 mb (Stone, IAEA, INDC(NDS)-0833, 2021). A site's number counts its element's sites in the structure's order.", "The isomer shift is against CaSnO₃ or SnO₂, from the density at the nucleus by a straight line that is fitted to the measured shifts of 27 sites. How well it ranks similar crystals hasn't been tested.", "Spin–orbit coupling is left out, which can move the gradients at and beside Sn. In our tests it moved some heavy elements' by next to nothing, and Bi's in Bi₂Se₃ by over half.", "The remaining notes are on the crystal's structure and ground state.", "r²SCAN puts grey tin, the reference for Sn, about 0.1 eV per atom too far below white tin, the metal (against the real difference in Mehl et al., arXiv:2010.07168). So a metal's formation energy can be about 0.1 eV too high for each Sn atom, as our fit to measured intermetallics also finds, with a wide scatter. That changes its energy above the hull only where elemental Sn is a competing phase."], "structure": {"cell": {"a": 5.175, "b": 14.538, "c": 4.115}, "sites": [["Ga", "2a", 0, 0, 0], ["Sn", "2c", 0.5, 0, 0.5], ["Sn", "4i", 0, 0.324, 0], ["Sn", "4j", 0, 0.1488, 0.5]], "relaxed_in": "r²SCAN", "starting_structure": "a calculated one from the Alexandria database"}, "values": {"sites": {"Sn1": {"isomer_shift_mm_per_s": 2.93, "quadrupole_splitting_mm_per_s": 0.27, "Vzz_1e21_V_per_m2": -3.13, "asymmetry": 0.39, "Vzz_axis": "along c"}, "Sn2": {"isomer_shift_mm_per_s": 2.91, "quadrupole_splitting_mm_per_s": 0.2, "Vzz_1e21_V_per_m2": -2.38, "asymmetry": 0.22, "Vzz_axis": "along c"}, "Sn3": {"isomer_shift_mm_per_s": 2.81, "quadrupole_splitting_mm_per_s": -0.33, "Vzz_1e21_V_per_m2": 3.94, "asymmetry": 0.34, "Vzz_axis": "along a"}}, "mean_isomer_shift_mm_per_s": 2.87}, "ground_state": {"method": "r²SCAN", "program": "dft", "energy_above_hull_meV_per_atom": 224, "magnetic_order": "none"}, "notes_on_the_results": {"notes": ["At Sn1, a coarser mesh of k-points changes the quadrupole splitting by 0.04 mm/s.", "At Sn2, a coarser mesh of k-points changes the quadrupole splitting by 0.03 mm/s.", "At Sn3, a coarser mesh of k-points changes the quadrupole splitting by 0.02 mm/s.", "By Löwdin's projections, Sn1's valence shell holds 1.66 s and 2.21 p electrons, of which the p orbital along the axis of Vzz holds 0.77 electrons, and the two across it 0.72 each on average; Sn2's valence shell holds 1.69 s and 2.25 p electrons, of which the p orbital along the axis of Vzz holds 0.78 electrons, and the two across it 0.74 each on average; Sn3's valence shell holds 1.61 s and 2.29 p electrons, of which the p orbital along the axis of Vzz holds 0.74 electrons, and the two across it 0.77 each on average. These counts move charge from anions to cations, so they compare only between sites with like neighbours, and to about 0.03 electron. In our tests an imbalance of under 0.2 electron followed the gradient poorly. In a few test crystals an s electron was worth about +3.6 mm/s of shift, and a p electron −0.4."]}, "run_times": {"this_property": ["r²SCAN single point with electric field gradients (6 atoms, 2,688 k-points): 13 s on 16 vCPUs (AMD EPYC).", "r²SCAN single point with electric field gradients (6 atoms, 1,188 k-points): 14 s on 4 vCPUs (AMD EPYC).", "r²SCAN single point (6 atoms, 560 k-points): 12 s on 4 vCPUs (AMD EPYC).", "Together these used 5.2 vCPU-minutes."]}}